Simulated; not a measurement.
{"formula": "Cd2NiTeO6", "space_group": "P2_1/c", "property": "magnetic ground state among collinear orders", "method": {"name": "r²SCAN+U (U = 2.4 eV on Ni)", "program": "dft", "known_error": "On oxides and halides with a U in our tests, it told rightly whether a magnet has a net moment or is an antiferromagnet in 158 of 184, missed measured ordered moments by 0.3 μB on average, and gave an order to 10 of 11 that really have none. Its competing phases and elements may have used any of our builds. Put on one zero, their energies agreed within 0.13 meV per atom in nine of ten, but about one magnetic run in fifty ended in another state."}, "notes": ["The moments are spins alone, and a site's is that within a sphere whose radius is about 0.4 of its atom's shortest bond.", "The values with spin–orbit coupling rest on a further run, with no atom moved and the spins started along c. All the others leave it out.", "In our tests on oxides of divalent Mn or Ni, the gap in r²SCAN with a U was mostly too narrow, by up to 1.8 eV."], "caution": "Some of these results are doubtful; see the notes after them.", "values": {"magnetic_order": "antiferromagnetic", "kind_of_order_is_decided_in_this_method": true, "net_moment_μB_per_formula_unit": 0.0, "site_moments_μB": {"Ni": [1.72, -1.72]}, "with_spin_orbit": {"sizes_of_spin_moments_μB": {"Ni": 1.71}}, "without_it_on_the_same_k_points": {"sizes_of_spin_moments_μB": {"Ni": 1.72}}, "list_of_orders": [{"order": "the ground state's order (spins opposed in all of the Ni–Ni pairs at 5.38 Å, half at 5.44 Å, half at 5.46 Å and all at 5.49 Å)", "energy_meV_per_magnetic_atom": -3.8}, {"order": "spins opposed in none of the Ni–Ni pairs at 5.38 Å, half at 5.44 Å, half at 5.46 Å and all at 5.49 Å", "energy_meV_per_magnetic_atom": -2.9}, {"order": "spins opposed in none of the Ni–Ni pairs at 5.38 Å, all at 5.44 Å, all at 5.46 Å and none at 5.49 Å", "energy_meV_per_magnetic_atom": -2.1}, {"order": "spins opposed in all of the Ni–Ni pairs at 5.38 Å, none at 5.44 Å, all at 5.46 Å and none at 5.49 Å", "energy_meV_per_magnetic_atom": -1.5}, {"order": "parallel spins", "energy_meV_per_magnetic_atom": 0}]}, "structure": {"cell": {"a": 5.38, "b": 5.49, "c": 9.4, "beta": 124.59}, "sites": [["Cd", "4e", 0.2339, 0.0465, 0.747], ["Ni", "2a", 0, 0, 0], ["Te", "2d", 0.5, 0, 0.5], ["O", "4e", 0.1581, 0.194, 0.448], ["O", "4e", 0.2521, 0.7123, 0.4392], ["O", "4e", 0.368, 0.0434, 0.2615]], "relaxed_in": "r²SCAN+U (U = 2.4 eV on Ni)", "starting_structure": "a calculated one from the Alexandria database"}, "ground_state": {"method": "r²SCAN+U", "program": "dft", "energy_above_hull_meV_per_atom": 9}, "notes_on_the_results": {"notes": ["By their coarse meshes of k-points, the list's energies can be several meV off.", "Spins are opposed in all of the Ni–Ni pairs at 5.38 Å and in half at 5.44 Å. The spins form alternating (1 1 −1) layers, 3.8 Å apart.", "This is the lowest state found from nine collinear starts. The list's distances and energies, per Ni, are from rougher runs with fewer k-points, on the structure relaxed from parallel spins. With the full k-points, and relaxed only where that promised a gain, this state lies 3.8 meV per Ni below parallel spins. Relaxing this order promised next to no gain, so its structure is the one to which the parallel start relaxed. The list leaves out further states, from −1.3 up."]}}